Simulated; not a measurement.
{"formula": "TaFeRuGe", "space_group": "F-43m", "property": "optical response and colour of a metal", "method": {"name": "r²SCAN", "program": "dft", "known_error": "In our tests on 21 metals, its reflectance near 633 nm missed the measured one by 4 percentage points in the median, but by 19 to 28 in copper, TiN and AuAl₂, and in an earlier test by 38 in VN."}, "notes": ["The spectrum is that of independent particles, without local fields or spin–orbit coupling. The free electrons' damping isn't calculated, but taken as 0.1 eV. The transitions between bands are smeared by 0.1 eV, and their lifetimes, which would smooth peaks and dips, are left out.", "A reflectance is a flat surface's at normal incidence, and the colour is that of its mirror reflection in daylight. They and ε are means over polarisations. The film is free-standing and has that mean ε, and the sunlight is AM1.5G. The sphere is far smaller than the wavelength, and a value for a range is a mean over photon energy. The dip is the lowest clear local minimum from 390 to 750 nm, and its place is only rough.", "These are the figures of the magnetic order that is given, and can change much with that order. The plasma energy and colour can be far off if the moments are false. Its magnetic order, with its orbitals, has less symmetry than the structure, and so adds to any difference between polarisations. Domains, or warmth, would average that part out.", "The lowest plasmon is taken as the first energy at which ε₁ rises through zero with an ε₂ under 2, or under 5 if that zero is sharp. The strongest peak of energy loss can lie far higher. Over 8 eV ε₁ often grazes zero, so the plasmon can be many eV wide, and another zero could have counted. Its energy hasn't been tested against measurement.", "The remaining notes are on the crystal's structure and ground state.", "r²SCAN puts the magnetic metals Cr, Fe and Co too low in energy beside many of their compounds, so one that has been made can seem unstable, most of all where that element is among its competing phases.", "r²SCAN can give a metal moments that are too large, or that the real one lacks, and can choose the wrong order."], "caution": "The crystal's structure or ground state is in some doubt; see the notes after the results.", "values": {"unscreened_plasma_energy_of_free_electrons_eV": 2.61, "lowest_plasmon_eV": 21.82, "interband_onset_eV": null, "reflectance_percent": {"450 nm": 48, "550 nm": 47, "633 nm": 49, "650 nm": 48}, "permittivity_at_633_nm": {"ε1": 17, "ε2": 19}, "dip_in_reflectance": {"wavelength_nm": 700, "reflectance_percent": 45}, "interband_ε2": {"0.5 eV": 36, "0.75 eV": 28, "1 eV": 24, "1.25 eV": 23, "1.5 eV": 19, "2 eV": 20, "3 eV": 26, "5 eV": 16}, "colour_CIELAB": {"L*": 75, "a*": 2, "b*": -1, "C*": 2}, "sunlight_absorbed_by_an_opaque_piece_percent": 50, "daylight_through_a_10_nm_film_percent": 22, "width_of_hyperbolic_range_eV": null, "absorption_of_a_small_sphere_in_water_um2_per_um3": {"400 to 700 nm": 6.8, "700 to 1350 nm": 4.0}, "mean_interband_ε2_from_800_to_2500_nm": 25}, "structure": {"cell": {"a": 6.077}, "sites": [["Ta", "4a", 0, 0, 0], ["Fe", "4c", 0.25, 0.25, 0.25], ["Ru", "4d", 0.75, 0.75, 0.75], ["Ge", "4b", 0.5, 0.5, 0.5]], "relaxed_in": "r²SCAN", "starting_structure": "a calculated one from the Open Quantum Materials Database"}, "ground_state": {"method": "r²SCAN", "program": "dft", "energy_above_hull_meV_per_atom": 102, "magnetic_order": "antiferromagnetic"}, "notes_on_the_results": {"notes": ["The free electrons' plasma energy is 2.61 eV (2.7 along b, 2.7 along a and 2.5 along c). The mean ε₁ first rises through zero at 0.37 eV, but with an ε₂ of 47 that is too damped to count as a plasmon. The lowest zero that is sharp, or has little loss, is the plasmon at 21.82 eV.", "Up to 8 eV, the mean ε₂ of the transitions between bands has a local peak of 28 at 3.6 eV. It is already over 1 at 0.3 eV, the lowest energy that is looked at, so no onset is given. A clear window, in which it stays under 1 just above the plasmon, is looked for only where the plasmon lies under 5 eV.", "At 633 nm, depending on the polarisation, the reflectance runs from 45 to 50%, a contrast of 5 points.", "The absorption of a small sphere of it in water has no strong, clear peak between 0.5 and 5 eV, but rises to 34 μm² per μm³ by 5 eV. The sphere's plasmon needs ε₁ near −3.5 and a small ε₂.", "From 3.74 eV to 4.06 eV, ε₁ is negative for one polarisation and positive for another, and that is the widest of several such stretches. But to count as hyperbolic it has to be larger in size than ε₂ in both, and no such range is 0.05 eV wide. Within that stretch it comes nearest at 3.83 eV, where ε is −2.2 + 26i along c and 1.9 + 24i along b.", "The order of its spins splits polarisations that the structure makes alike, so its contrast between polarisations and any hyperbolic range may owe something to that order, and aren't given as values.", "The remaining notes are on the crystal's structure and ground state.", "In its magnetic order, a distortion strains the crystal by up to 1.2%, which is averaged out in the structure that is given."]}, "run_times": {"this_property": ["r²SCAN single point with independent-particle optics (8 atoms, 768 k-points, 384-point k-mesh for the optics, 126 bands, k·p interpolation between the k-points, spin-polarised): 4.8 min on 4 vCPUs (Intel Xeon)."]}}